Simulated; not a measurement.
{"formula": "CaIr3Ga4", "space_group": "P4/mmm", "property": "plasma frequency and Fermi velocity", "method": {"name": "r²SCAN", "program": "The DFT code and BoltzTraP2 26.3.1", "known_error": "In our tests on 28 metals, its plasma frequencies missed the measured ones by 13% in the median and were mostly too high, most of all in the magnets Fe and FeSn, at 1.7 and 2.6 times the measured."}, "notes": ["BoltzTraP2 interpolated the bands from 354 irreducible k-points. The sums over the Fermi surface are at 300 K, without spin–orbit coupling. The plasma frequency is Drude's, unscreened. All electrons are taken to have one mean free path λ, which isn't calculated. Correlations that make electrons heavier are left out."], "structure": {"cell": {"a": 4.167, "c": 8.225}, "sites": [["Ca", "1a", 0, 0, 0], ["Ir", "1b", 0, 0, 0.5], ["Ir", "2h", 0.5, 0.5, 0.1495], ["Ga", "4i", 0, 0.5, 0.3226]], "relaxed_in": "r²SCAN", "starting_structure": "a calculated one from the Alexandria database"}, "values": {"plasma_frequency_eV": 4.56, "rms_fermi_velocity_1e5_m_per_s": 5.68, "resistivity_times_mean_free_path_1e-16_ohm_m2": 14.5, "lowest_plasma_frequency_eV": 4.17, "highest_plasma_frequency_eV": 4.74, "resistivity_times_mean_free_path_along_best_axis_1e-16_ohm_m2": 13.2, "resistivity_times_mean_free_path_along_worst_axis_1e-16_ohm_m2": 18.0}, "ground_state": {"method": "r²SCAN", "program": "dft", "energy_above_hull_meV_per_atom": 72, "magnetic_order": "none"}, "notes_on_the_results": {"notes": ["The plasma frequency is 4.74 eV in the ab plane and 4.17 along c, with a root mean square of 4.56. On their own k-mesh, these sums have 0.44 states per eV and atom at the Fermi level.", "The resistivity times λ is 13.2 × 10⁻¹⁶ Ω m² in the ab plane and 18.0 along c, with a harmonic mean of 14.5."]}, "run_times": {"this_property": ["r²SCAN single point with band energies, 2 runs (8 atoms, 294 k-points): 13 s (bands at 65 k-points) and 18 s (bands at 147 k-points) on 4 vCPUs (AMD EPYC).", "r²SCAN single point with band energies, 3 runs (8 atoms, 294 k-points): from 8 s (bands at 354 k-points) to 12 s (bands at 320 k-points) on 16 vCPUs (AMD EPYC), summing to 29 s.", "BoltzTraP2, band interpolation and Boltzmann transport, 3 runs (8 atoms, 8 bands): from 11 s (147 irreducible k-points) to 17 s (354 irreducible k-points) on 4 vCPUs (AMD EPYC), summing to 40 s.", "Together these used 12 vCPU-minutes."]}}